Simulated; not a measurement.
{"series": "Al(C2H5)3* → Al(C2H5)2* + C2H5*, on the clean faces of conductors", "what_changes": "the face", "about": "These values are gathered from the members' own records, and the series may have further members that aren't given here. A pair of members is compared in the methods that have both. The methods disagree on it if two put it in opposite orders, each by more than any stated margin, and it's otherwise too close to tell if one is within that margin. Signs are counted likewise. A percentage is null where the mean size is within the margin. Agreement between methods doesn't show that they're right.", "quantities": [{"quantity": "the reaction's energy, in eV", "methods_and_checks": ["Plane-wave PAW DFT. rev-vdW-DF2 made the structures and vibrations, from starts that learned potentials proposed, and r²SCAN+rVV10, optB88-vdW and RPBE are single points on those structures. optB88-vdW is close kin to rev-vdW-DF2, so their agreement shows little, and RPBE has no dispersion, so it binds large fragments too weakly. A star marks what is adsorbed. Each fragment is alone in its cell on a clean face, where a film that grows is crowded and rough. Energies are electronic, with no zero-point energy unless they say so. Against 9 binding energies of H, O and small molecules on Ru, Rh and Ir, derived from measurements, the mean absolute error was 0.33 eV (29% of the mean size) in rev-vdW-DF2, 0.49 (43%) in r²SCAN+rVV10, 0.33 (29%) in optB88-vdW and 0.29 (25%) in RPBE. In rev-vdW-DF2, all of them were too strong. RPBE's error is mostly that of NH₃ and two alkanes, which it binds too weakly or not at all. In rev-vdW-DF2, 7 differences between them of over 0.2 eV (0.61 on average) were 25% off, and 100% had the right sign. So rev-vdW-DF2 missed our pass mark (0.2 eV and 25%, with differences under 50% off and 85% right in sign). Trends between faces are barely tested. No measured case had a halogen, a precursor or a large ligand, or was on Mo or a compound. In all 26 whole reactions that were checked against tabulated enthalpies (of metal halides, carbonyls and RuO₄), all four methods put the way from the gaseous precursor to the film too far uphill, by a mean 1.6 to 1.9 eV a molecule (47% to 57% of the mean size). Their spread doesn't show this error, and how it's shared among the steps is unknown."], "members": [{"member": "Al₃Sc(111)", "r²SCAN+rVV10": -0.45, "optB88-vdW": -0.25, "RPBE": -0.36}, {"member": "Al₃Ta(110)", "rev-vdW-DF2": 0.13, "r²SCAN+rVV10": 0.28, "optB88-vdW": 0.07}, {"member": "CoAl(110)", "rev-vdW-DF2": -0.58, "r²SCAN+rVV10": -0.84, "optB88-vdW": -0.42, "RPBE": -0.45}, {"member": "IrAl(110)", "note": "Al(C2H5)3* is 0.10 eV higher in rev-vdW-DF2 in the lowest pose found with no bond past the usual limit.", "rev-vdW-DF2": -0.47, "r²SCAN+rVV10": -0.59, "optB88-vdW": -0.36, "RPBE": -0.49}, {"member": "NiAl(100)", "rev-vdW-DF2": -1.06, "r²SCAN+rVV10": -1.05, "optB88-vdW": -1.06, "RPBE": -1.25}, {"member": "NiAl(110)", "rev-vdW-DF2": -0.11, "r²SCAN+rVV10": -0.06, "optB88-vdW": -0.11, "RPBE": -0.32}, {"member": "RhAl(110)", "rev-vdW-DF2": -0.13, "r²SCAN+rVV10": -0.16, "optB88-vdW": -0.06, "RPBE": -0.29}, {"member": "RuAl(100)", "rev-vdW-DF2": 0.29, "r²SCAN+rVV10": 0.48, "optB88-vdW": 0.25, "RPBE": 0.01}, {"member": "RuAl(110)", "rev-vdW-DF2": -0.31, "r²SCAN+rVV10": -0.38, "optB88-vdW": -0.17, "RPBE": -0.45}, {"member": "η₂-CuAl(001)", "rev-vdW-DF2": -0.4, "r²SCAN+rVV10": -0.27, "optB88-vdW": -0.42, "RPBE": -0.47}, {"member": "θ-CuAl₂(001)", "rev-vdW-DF2": -0.16, "r²SCAN+rVV10": -0.18, "optB88-vdW": -0.1, "RPBE": -0.29}, {"member": "θ-CuAl₂(101)", "rev-vdW-DF2": -0.3, "r²SCAN+rVV10": -0.35, "optB88-vdW": -0.31, "RPBE": -0.51}]}, {"quantity": "the barrier, as the rise from the reactants to the highest of them, the top and the products, in eV", "methods_and_checks": ["Plane-wave PAW DFT. rev-vdW-DF2 made the structures and vibrations, from starts that learned potentials proposed, and r²SCAN+rVV10, optB88-vdW and RPBE are single points on those structures. optB88-vdW is close kin to rev-vdW-DF2, so their agreement shows little, and RPBE has no dispersion, so it binds large fragments too weakly. A star marks what is adsorbed. Each fragment is alone in its cell on a clean face, where a film that grows is crowded and rough. Energies are electronic, with no zero-point energy unless they say so. Against 15 barriers of small molecules on Ru, Rh, Ir and NiAl, derived from measurements (three are those of functionals that match molecular beams, one of them RPBE), the mean absolute error was 0.41 eV (46% of the mean size) in rev-vdW-DF2, 0.50 (55%) in r²SCAN+rVV10, 0.35 (39%) in optB88-vdW and 0.16 (18%) in RPBE. On average rev-vdW-DF2 put the 7 from the gas 0.56 eV (77%) too low, the 5 splittings on the surface 0.29 eV (31%) too low and the 3 recombinations 0.28 eV (22%) too high. In rev-vdW-DF2, 29 differences between them of over 0.2 eV (0.87 on average) were 58% off, and 86% had the right sign. So rev-vdW-DF2 missed our pass mark (0.2 eV and 25%, with differences under 50% off and 85% right in sign). RPBE met it. Trends between faces are barely tested. No measured case had a halogen, a precursor or a large ligand, or was on Mo or a silicide. In all 26 whole reactions that were checked against tabulated enthalpies (of metal halides, carbonyls and RuO₄), all four methods put the way from the gaseous precursor to the film too far uphill, by a mean 1.6 to 1.9 eV a molecule (47% to 57% of the mean size). Their spread doesn't show this error, and how it's shared among the steps is unknown."]}]}